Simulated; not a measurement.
{"formula": "CoSeO3·H2O", "space_group": "P2_1/c", "property": "refractive index and optical absorption", "method": {"name": "r²SCAN+U+rVV10 by independent particles, moved to HSE06's gap, without excitons, local fields, phonons or spin–orbit coupling", "program": "dft", "known_error": "We have no test on magnets, and in our tests on 54 other crystals with direct gaps over 1.2 eV, it missed the refractive index measured below the gap by 3% on average."}, "notes": ["In a magnet one shift for all transitions is crude, and those within an ion's own shell, which colour many such crystals, are missing. Local fields would lower the index and the absorption most for light polarised perpendicular to its layers. In our tests on four layered semiconductors, that index less the one within the layers was 0.2 to 0.6 too high, so a large birefringence may be half the real one, and a small one many times too small or of the wrong sign.", "The onsets share the error of HSE06's gap. In our tests on 44 magnetic insulators of 3d metals, HSE06 missed the measured gap, mostly an edge of absorption, by 0.7 eV on average, and was usually too wide.", "Coordinates of k are in the reciprocal axes of the conventional cell.", "The remaining notes are on the crystal's structure and ground state.", "In our tests on oxides, the gap in r²SCAN with a U missed measured ones by 0.5 eV on average, and was about as often too wide as too narrow.", "r²SCAN+U+rVV10 can choose the wrong magnetic order, or give one to a crystal that really has none."], "structure": {"cell": {"a": 5.657, "b": 4.761, "c": 13.16, "beta": 103.16}, "sites": [["Co", "4e", 0.2383, 0.1829, 0.2315], ["H", "4e", 0.0255, 0.7093, 0.612], ["H", "4e", 0.3015, 0.7348, 0.1279], ["Se", "4e", 0.3317, 0.7316, 0.9016], ["O", "4e", 0.0676, 0.5859, 0.827], ["O", "4e", 0.1789, 0.6163, 0.6118], ["O", "4e", 0.309, 0.0708, 0.8696], ["O", "4e", 0.4836, 0.0865, 0.6747]], "relaxed_in": "r²SCAN+U+rVV10 (U = 2.3 eV on Co)", "starting_structure": "a calculated one from the Materials Project"}, "values": {"refractive_index_at_long_wavelengths": 1.81, "electronic_permittivity": 3.29, "refractive_index_at_589_nm": 1.85, "refractive_index_at_589_nm_by_polarisation": {"perpendicular to the ab plane": 1.76, "along a": 1.86, "along b": 1.91}, "birefringence_at_long_wavelengths": 0.149, "birefringence_at_589_nm": 0.159, "abbe_number": 37, "onset_of_direct_absorption_at_1_per_μm_eV": 4.78, "onset_above_band_gap_eV": 0.11, "onset_of_direct_absorption_at_10_per_μm_eV": 5.56, "direct_absorption_at_589_nm_per_μm": 0, "efficiency_of_an_ideal_solar_cell_0.5_μm_thick_by_direct_absorption_percent": 0.0}, "ground_state": {"method": "r²SCAN+U+rVV10", "program": "dft", "energy_above_hull_meV_per_atom": 8, "magnetic_order": "antiferromagnetic"}, "notes_on_the_results": {"notes": ["Every transition is moved up by 1.16 eV, which makes the least direct gap 4.71 eV, as in HSE06. The band gap in HSE06 is 4.67 eV, and without phonons nothing is absorbed between the two.", "The transition across r²SCAN+U+rVV10's least direct gap, at the zone-boundary point k = (0.5, 0.5, 0), is weak: its Kane energy 2|p|²/m is 0.07 eV, as a mean over polarisations. That is summed over the 2 transitions within about 0.03 eV of the lowest. The first transition at that point whose mean Kane energy is 1 eV or more lies 2.37 eV higher.", "Some polarisation reaches 1 per μm at 4.72 eV, and at 4.90 eV all of them do, a spread of 0.18 eV. The first polarisation lies at 3° from a and the last perpendicular to the ab plane, 85° apart.", "Up to 12 eV, the mean ε₂, smoothed by 0.1 eV, has peaks of 3.8 at 7.5 eV and 2.8 at 9.9 eV."]}, "run_times": {"this_property": ["HSE06 single point with band energies (32 atoms, 18 k-points, bands at 7 k-points, spin-polarised): 2.0 min on 16 vCPUs (AMD EPYC).", "r²SCAN+U+rVV10 single point with independent-particle optics (32 atoms, 120 k-points, 60-point k-mesh for the optics, 220 bands, k·p interpolation between the k-points, spin-polarised): 2.1 min on 16 vCPUs (AMD EPYC).", "r²SCAN+U+rVV10 single point with independent-particle optics (32 atoms, 120 k-points, 1 k-point for the optics, 70 empty bands, spin-polarised): 4.2 min on 16 vCPUs (AMD EPYC).", "Together these used 2.2 vCPU-hours."]}}